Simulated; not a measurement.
{"formula": "KMgAs", "space_group": "P4/nmm", "property": "dielectric response", "method": {"name": "r²SCAN perturbation theory for the field, and r²SCAN+rVV10 finite displacements for the vibrations, at 0 K", "program": "dft", "known_error": "In our tests against measurements, in r²SCAN, electronic permittivities of main-group and closed-shell compounds were typically 4% too high (65 crystals), and static ones under 20 were 4% off (85, mostly measured at room temperature)."}, "notes": ["The indices and the reflectance, at normal incidence, hold well below the gap and above the vibrations, and the polarisability is by Clausius and Mossotti's relation. A single permittivity is a mean over directions, and the single index and the reflectance follow from the mean electronic permittivity. The principal indices are listed lowest first, and the birefringence is their spread.", "Tensors have x along a and y in the plane of a and b, and a Born tensor is that of the atom at its site's listed position, with a row for each direction of the field.", "The listed frequencies are harmonic, at Γ and transverse, with each degenerate set given once. Stability away from Γ wasn't calculated.", "The remaining notes are on the crystal's structure and ground state.", "The gap in r²SCAN+rVV10 is typically 20 to 30% too narrow, by our tests."], "structure": {"origin_choice": 2, "cell": {"a": 4.531, "c": 7.699}, "sites": [["K", "2c", 0.25, 0.25, 0.3595], ["Mg", "2a", 0.75, 0.25, 0], ["As", "2c", 0.25, 0.25, 0.8081]], "relaxed_in": "r²SCAN+rVV10", "starting_structure": "a calculated one from the Materials Project"}, "values": {"static_permittivity": 10.3, "electronic_permittivity": 5.85, "ionic_permittivity": 4.48, "refractive_index": 2.42, "principal_refractive_indices": [2.241, 2.504, 2.504], "birefringence": 0.263, "reflectance_below_the_gap": 0.172, "electronic_polarisability_Å3_per_formula_unit": 11.7, "static_permittivity_tensor": [[11.3, 0, 0], [0, 11.3, 0], [0, 0, 8.31]], "electronic_permittivity_tensor": [[6.27, 0, 0], [0, 6.27, 0], [0, 0, 5.02]], "born_charges_e": [{"site": "K", "mean": 1.11, "tensor": [[0.99, 0, 0], [0, 0.99, 0], [0, 0, 1.33]]}, {"site": "Mg", "mean": 1.46, "tensor": [[1.9, 0, 0], [0, 1.9, 0], [0, 0, 0.58]]}, {"site": "As", "mean": -2.57, "tensor": [[-2.89, 0, 0], [0, -2.89, 0], [0, 0, -1.91]]}], "infrared_active_frequencies_cm-1": [106, 129, 227, 303], "permittivity_that_each_adds": [1.38, 1.04, 2.0, 0.05], "other_optical_frequencies_cm-1": [104, 134, 134, 155, 213, 280], "highest_polar_longitudinal_frequency_cm-1": 309}, "ground_state": {"method": "r²SCAN+rVV10", "program": "dft", "energy_above_hull_meV_per_atom": 0, "magnetic_order": "none"}, "notes_on_the_results": {"notes": ["Of the 4.48 that the ions add to the mean permittivity, 2.00 comes from the vibration at 227 cm⁻¹ (kinetic energy 76% Mg and 24% As), 1.38 from that at 106 cm⁻¹ (72% K and 22% As) and 1.04 from that at 129 cm⁻¹ (69% K and 31% As). The polar vibrations' mean frequency, weighted by what each adds and taken over inverse squares, is 141 cm⁻¹.", "The lowest optical vibration's kinetic energy is 84% K and 16% As, and the highest one's 82% Mg and 15% As.", "The structure's symmetry forbids piezoelectricity."]}, "run_times": {"this_property": ["r²SCAN+rVV10 finite-difference Γ-point phonons with their ground state (6 atoms, 100 k-points): 24 s on 4 vCPUs (AMD EPYC 9R45).", "r²SCAN DFPT permittivity and Born charges with their ground state (6 atoms, 100 k-points, further k-points of its own for the field's response): 43 s on 4 vCPUs (AMD EPYC).", "Together these used 4.5 vCPU-minutes."]}}